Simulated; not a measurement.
{"title": "On bare MgO(100), MoF₆ converts the oxide: one Mg atom leaves with F ligands, and the rest of the reagent stays", "sort": "conversion", "process": "A model of a step in thermal atomic layer etching. Materials and reagents are varied systematically, so this pair needn't be a known or workable etch.", "surface": "bare MgO(100). The reacting atom is one of the top Mg atoms, chosen for its low coordination. It starts with 5 O as neighbours.", "notation": "Each energy is that of its equation's right side less the left, so it's negative where energy is released. What isn't in square brackets is a gas.", "series": [{"series": "On oxides, MoF₆ converts the oxide: a metal atom leaves with F ligands, and the rest of the reagent stays", "what_changes": "the surface", "here": "bare MgO(100)"}, {"series": "On the (100) face of a rock-salt oxide, MoF₆ converts the oxide: a metal atom leaves with F ligands, and the rest of the reagent stays", "what_changes": "the compound", "here": "MgO"}, {"series": "On bare MgO(100), a reagent converts the oxide: one Mg atom leaves with F ligands, and the rest of the reagent stays", "what_changes": "the reagent", "here": "MoF₆"}], "method": {"slab": "The slab was cut from the bulk crystal, with 3 planes, of which the lowest is held. Its back is bare and relaxed. For this record DFT relaxed all but the 32 held atoms of the slab's 96 (Mg₄₈O₄₈), in a periodic cell of 11.87 by 11.87 Å at 90° (1.41 nm²) that is 25 Å high.", "dft": "Plane-wave PAW DFT in our DFT code, with a cutoff of 570 eV (around which the plane waves fade out), the Γ point alone, Gaussian smearing of 0.02 eV and a dipole correction. Each gas is one molecule in a box, at the same cutoff. Structures were converged on r²SCAN+rVV10's own forces, to 0.03 eV/Å unless a doubt says otherwise, by our optimiser, in which a learned potential only chooses the next point. Each energy is then a single point with a search for lower electronic states, magnetic ones included. The values in HSE06-D3(BJ), rev-vdW-DF2, RPBE and ωB97M-V are such single points on r²SCAN+rVV10's structures, and not those methods' own minima or saddles. RPBE has no dispersion term, so can put a state that dispersion binds, as it does a large adsorbed molecule, far too high.", "search": "Each changed surface was searched with the potential PET-MAD-S 1.6, learned from r²SCAN without spin, with D3(BJ) added, in 816 relaxations from random starts, short hot dynamics, ligands placed anew and hops of anions. Only forms in which every ligand is whole and bonded to some metal atom or the new centre, and no other metal atom has moved by over 1.6 Å, were counted. Those counts include a deeper search, from new starts and with more moves of anions, for the surface with 1 Mo in place of its Mg atom, and 4 F adsorbed. Molecules' shapes and spins were searched with the learned potential OrbMol-v2. DFT relaxed the lowest one or few of each, and its own lowest is given. A lower form may exist."}, "known_errors": ["This sort of step hasn't been checked against measurements on surfaces.", "A search with twice the effort and another seed led DFT to a form of one of the changed surfaces over 0.1 eV lower in 11 of 46 repeated cases (by up to 1.33 eV). Those repeats were made without any deeper search. On halides, slabs with 1.5 to 2.1 times the atoms changed 12 cases' energies by 0.076 eV on average (2.1% of their mean size), and by at most 0.22. VASP, on the same structures and where it found the same total moments, changed 26 cases' energies by 0.035 eV on average (1.3% of their mean size), and by at most 0.18. A finer k-mesh changed 24 cases' energies by 0.007 eV on average (0.2% of their mean size), and by at most 0.08.", "With two or more ligands on the atom, one search alone can miss a far lower form. ", "Molecules and crystals passed our check of the changes between like cases, against measured or tabulated enthalpies, which include the vibrations that these energies lack. r²SCAN+rVV10's mean errors, with their shares of the enthalpies' mean size, were 0.17 eV (5%) for 19 sublimations of halides, 0.10 eV (9%) for 13 gaseous dimers and adducts, 0.31 eV (33%) for 9 gas reactions that each exchange two to four F for Cl (half of it from InF₃ alone) and 0.33 eV (35%) for 4 reactions that form gaseous acetylacetonates. In the first two groups its values mostly lie above the enthalpies. On r²SCAN+rVV10's structures the four shares were 4, 8, 50 and 52% in HSE06-D3(BJ); 11, 10, 39 and 46% in rev-vdW-DF2; 43, 42, 41 and 53% in RPBE; 4, 5, 35 and 24% in ωB97M-V.", "Energies are electronic ones, extrapolated to no smearing, with no zero-point, thermal or entropy terms and no spin–orbit coupling. They hold for this slab and coverage, and the slab's size wasn't varied for this case.", "These are differences between minima. No barrier was calculated, nor any decomposition of the ligands, and each gas is the one written molecule, though some would condense or form larger ones.", "A conversion counts from the free reagent and the bare surface, so it includes the binding of all that stays. The merely adsorbed reagent may lie far lower, so a negative value doesn't show that the oxide is etched."], "values": [{"quantity": "energy of the conversion", "definition": "[the starting surface] + MoF₆ → [the surface with 1 Mo in place of its Mg atom, and 4 F adsorbed] + MgF₂", "eV": {"r²SCAN+rVV10": -2.01, "HSE06-D3(BJ)": -2.29, "rev-vdW-DF2": -2.06, "RPBE": -2.24, "ωB97M-V": -2.34}, "agreement": "The 4 methods with dispersion agree on the sign, and span 0.33 eV, or 16% of r²SCAN+rVV10's value. RPBE, without dispersion, has the same sign as r²SCAN+rVV10."}], "notes": ["In the converted surface, 4 of the surface's own O have changed site. That state's energy includes this, on which the methods can differ much."], "states": {"about": "All of these are r²SCAN+rVV10's, unless a key names another method. An atom's number is its place in the cell, and a bonded neighbour is any atom within about 1.3 times the sum of the covalent radii. A slab's gap and edges are those of the whole thin slab at its k-points, surface states and underside included, so they aren't the material's own. Where a molecule has no bound empty level, its LUMO is a state of its box. The dipole is the whole cell's, and is positive where its positive end is on top. Numbers differ from state to state. Positions are those of the reacting atom, its ligands and their bonded neighbours, or of the atoms around a vacancy, with the vacuum along +z.", "each": [{"state": "the starting surface", "formula": "Mg₄₈O₄₈", "bonded_neighbours_Å": {"Mg74": "O58 2.08, O90 2.10, O89 2.10, O85 2.10, O86 2.10"}, "bonds_that_tie_it_to_the_surface_Å": {"Mg74": [2.08, 2.1, 2.1, 2.1, 2.1]}, "bader_charges_e": {"Mg74": 1.74}, "gap_eV": {"r²SCAN+rVV10": 4.09, "HSE06-D3(BJ)": 4.89}, "band_edges_from_the_vacuum_eV": {"r²SCAN+rVV10": {"highest_filled": -5.45, "lowest_empty": -1.36}, "HSE06-D3(BJ)": {"highest_filled": -6.1, "lowest_empty": -1.22}}, "dipole_e_Å": 0.0, "positions_Å": "O58 5.91 2.96 8.12; Mg74 5.91 2.96 10.20; O85 4.43 1.48 10.24; O86 4.43 4.44 10.24; O89 7.40 1.48 10.24; O90 7.40 4.44 10.24"}, {"state": "MoF₆", "formula": "MoF₆", "bonded_neighbours_Å": {"Mo1": "F5 1.83, F4 1.83, F7 1.83, F3 1.83, F6 1.83, F2 1.83"}, "bader_charges_e": {"Mo1": 3.25, "F7": -0.54}}, {"state": "the surface with 1 Mo in place of its Mg atom, and 4 F adsorbed", "formula": "Mg₄₇MoO₄₈F₄", "other_starts_relaxed_by_dft_lie_higher_by_eV": [0.08, 0.23, 0.98, 1.3, 1.3, 1.4], "bonded_neighbours_Å": {"Mo96": "O89 1.70, O85 1.79, O84 1.81, O88 1.81"}, "bonds_that_tie_it_to_the_surface_Å": {"Mo96": [1.79, 1.81, 1.81]}, "ligands'_bonds_to_metal_atoms_Å": ["F: F97–Mg42 2.04, F97–Mg74 2.26, F97–Mg77 2.04, F97–Mg78 2.01", "F: F98–Mg41 2.04, F98–Mg73 2.26, F98–Mg76 2.01, F98–Mg77 2.04", "F: F99–Mg37 1.99, F99–Mg69 1.99, F99–Mg70 2.16, F99–Mg73 2.16", "F: F100–Mg38 1.99, F100–Mg70 2.16, F100–Mg71 1.99, F100–Mg74 2.15"], "bader_charges_e": {"Mo96": 2.69, "F97": -0.94, "F98": -0.94, "F99": -0.94, "F100": -0.94, "sum over the ligands": -3.76}, "gap_eV": {"r²SCAN+rVV10": 3.77, "HSE06-D3(BJ)": 4.64}, "band_edges_from_the_vacuum_eV": {"r²SCAN+rVV10": {"highest_filled": -6.83, "lowest_empty": -3.06}, "HSE06-D3(BJ)": {"highest_filled": -7.62, "lowest_empty": -2.98}}, "dipole_e_Å": -1.41, "positions_Å": "Mg37 4.46 1.51 8.09; Mg38 4.46 4.41 8.09; Mg41 7.36 1.50 8.08; Mg42 7.36 4.42 8.08; Mg69 2.85 -0.08 10.19; Mg70 2.84 2.96 10.39; Mg71 2.85 6.00 10.19; Mg73 5.90 0.05 10.51; Mg74 5.90 5.86 10.51; Mg76 8.97 -0.09 10.18; Mg77 8.99 2.96 10.17; Mg78 8.97 6.01 10.18; O84 5.96 4.50 12.04; O85 3.51 2.96 12.23; O88 5.96 1.42 12.04; O89 5.38 2.96 14.37; Mo96 5.24 2.96 12.67; F97 7.65 4.50 10.10; F98 7.65 1.42 10.10; F99 4.23 1.34 10.06; F100 4.23 4.58 10.06"}, {"state": "MgF₂", "formula": "MgF₂", "bonded_neighbours_Å": {"Mg1": "F3 1.74, F2 1.74"}, "bader_charges_e": {"Mg1": 1.78, "F2": -0.89, "F3": -0.89}, "homo_lumo_gap_eV": {"r²SCAN+rVV10": 6.81, "HSE06-D3(BJ)": 7.77}, "positions_Å": "Mg1 8.01 8.00 8.00; F2 9.69 8.26 8.36; F3 6.32 7.74 7.64"}]}, "run_times": ["r²SCAN+rVV10 relaxation in our DFT code, with the learned potential PET-MAD choosing the steps, 8 runs (96 to 100 atoms): 31 to 104 s each on 16 vCPUs (AMD EPYC, Intel Xeon).", "r²SCAN+rVV10 single point in our DFT code, with a search for lower electronic states, 8 runs (96 to 100 atoms): 44 to 279 s each on 16 vCPUs (AMD EPYC, Intel Xeon).", "search for low forms with the learned potential PET-MAD and D3(BJ), 4 runs (97 to 100 atoms): 1,447 to 5,945 s each on 16 vCPUs (AMD EPYC).", "search for low forms with the learned potential PET-MAD and D3(BJ) (96 atoms): 1,757 s on 32 vCPUs (AMD EPYC).", "rev-vdW-DF2 single point in our DFT code, with a search for lower electronic states, 2 runs (96 to 100 atoms): 24 to 117 s each on 16 vCPUs (AMD EPYC, Intel Xeon).", "RPBE single point in our DFT code, with a search for lower electronic states, 2 runs (96 to 100 atoms): 19 to 42 s each on 16 vCPUs (AMD EPYC, Intel Xeon).", "HSE06-D3(BJ) single point in our DFT code, with a search for lower electronic states, 2 runs (96 to 100 atoms): 13 to 14 s each on one H100.", "ωB97M-V single point in our DFT code, with a search for lower electronic states (96 atoms): 21 s on one H200.", "search for a molecule's low forms with the learned potential OrbMol-v2, 2 runs (3 to 7 atoms): 17 to 19 s each on 8 vCPUs (AMD EPYC, Intel Xeon).", "r²SCAN+rVV10 relaxation of a molecule in our DFT code, with the learned potential OrbMol-v2 choosing the steps, 2 runs (3 to 7 atoms): 17 to 21 s each on 16 vCPUs (AMD EPYC).", "r²SCAN+rVV10 single point of a molecule in our DFT code, with a search for lower electronic states, 2 runs (3 to 7 atoms): 31 to 43 s each on 8 vCPUs (AMD EPYC).", "rev-vdW-DF2 single point of a molecule in our DFT code, with a search for lower electronic states, 2 runs (3 to 7 atoms): 17 to 20 s each on 8 vCPUs (AMD EPYC).", "RPBE single point of a molecule in our DFT code, with a search for lower electronic states, 2 runs (3 to 7 atoms): 12 s each on 8 vCPUs (AMD EPYC).", "HSE06-D3(BJ) single point of a molecule in our DFT code, with a search for lower electronic states (7 atoms): 9 s on one H200.", "ωB97M-V single point of a molecule in our DFT code, with a search for lower electronic states (7 atoms): 19 s on one H200.", "ωB97M-V single point in our DFT code, with a search for lower electronic states (100 atoms): 26 s on one H100.", "HSE06-D3(BJ) single point of a molecule in our DFT code, with a search for lower electronic states (3 atoms): 21 s on 8 vCPUs (AMD EPYC).", "ωB97M-V single point of a molecule in our DFT code, with a search for lower electronic states (3 atoms): 62 s on 8 vCPUs (AMD EPYC)."]}